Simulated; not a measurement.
{"step": "Pt(CO)2* → Pt(CO)* + CO*", "face": "PtSi(011)", "about": "Part of a network of reactions for the thermal atomic layer deposition of PtSi on itself. The slab was cut from the crystal at rev-vdW-DF2's lattice (a = 5.657, b = 3.626, c = 5.967 Å), and is 8.2 Å thick, with its lowest 50% of atoms held and Si outermost. In rev-vdW-DF2 it had the lowest surface energy of 37 endings of 9 low-index faces that aren't polar, each in its smallest cell, at chemical potentials midway between those of the film's equilibria with its two neighbouring solids. In rev-vdW-DF2's tests of this slab with Cl, CO and an adatom, a finer k-mesh than the energies' moved an energy of adsorption by up to 0.02 eV (1.4%), and more held layers by 0.11 eV (9.7%), where the percentages are of those energies' mean size.", "method": "Plane-wave PAW DFT in our DFT code. rev-vdW-DF2 made the structures and vibrations, from starts that learned potentials proposed, and r²SCAN+rVV10, optB88-vdW and RPBE are single points on those structures. optB88-vdW is close kin to rev-vdW-DF2, so their agreement shows little, and RPBE has no dispersion, so it binds large fragments too weakly. A star marks what is adsorbed. Each fragment is alone in its cell on a clean face, where a film that grows is crowded and rough. Energies are electronic, with no zero-point energy unless they say so. The slab is Pt48Si48, with its lowest 48 atoms held, in a cell of 1.58 nm² by 25 Å, with a dipole correction. Its k-mesh is 2×2 shifted for structures and 2×2 shifted for energies, which are extrapolated from a Gaussian smearing of 0.2 eV. Each energy had a search for lower electronic states. rev-vdW-DF2's also tested for a magnet, and the other methods have spin only where it found one. Wavenumbers are with the slab held still, so by the reduced mass the stretch of a bond to one of its atoms is too low, by up to about half where that atom is much the lighter. Reactants and products are each at their lowest found, and apart, from runs that aren't among those timed here. Atoms count as bonded within 1.22 times the sum of their covalent radii plus 0.1 Å, and hollows of different stacking aren't told apart.", "search": "The learned potential PET-MAD began 18 scans and 40 guesses with the bonds half made, and refined the lowest, which it also tried at 24 other places. Another learned potential climbed from 32 copies of the lowest tops. DFT tried 3 of the lowest paths, and a lower one may exist. Moves between sites and conformers are taken to be faster than the step. One calculator jumped between all these structures, which is the likely cause of any warning on its trajectory's energy.", "known_errors": ["Against 15 barriers of small molecules on Ru, Rh, Ir and NiAl, derived from measurements (three are those of functionals that match molecular beams, one of them RPBE), the mean absolute error was 0.41 eV (46% of the mean size) in rev-vdW-DF2, 0.50 (55%) in r²SCAN+rVV10, 0.35 (39%) in optB88-vdW and 0.16 (18%) in RPBE. On average rev-vdW-DF2 put the 7 from the gas 0.56 eV (77%) too low, the 5 splittings on the surface 0.29 eV (31%) too low and the 3 recombinations 0.28 eV (22%) too high. In rev-vdW-DF2, 29 differences between them of over 0.2 eV (0.87 on average) were 58% off, and 86% had the right sign. So rev-vdW-DF2 missed our pass mark (0.2 eV and 25%, with differences under 50% off and 85% right in sign). RPBE met it. Trends between faces are barely tested. No measured case had a halogen, a precursor or a large ligand, or was on Mo or a silicide.", "In all 26 whole reactions that were checked against tabulated enthalpies (of metal halides, carbonyls and RuO₄), all four methods put the way from the gaseous precursor to the film too far uphill, by a mean 1.6 to 1.9 eV a molecule (47% to 57% of the mean size). Their spread doesn't show this error, and how it's shared among the steps is unknown.", "A random 162 steps were searched again on PET-MAD alone, about three times as hard and from another seed. In rev-vdW-DF2 its top was over 0.1 eV lower (about 14% of a typical barrier) in 24, and that much higher in 11. Only 10 of the lower ones were converged saddles that lead to the products, and those were at most 0.5 eV lower.", "As a test of the program alone, VASP made r²SCAN+rVV10 single points on the same structures for 1099 steps of smaller fragments without spin. Its barriers differed from our DFT code's by a mean 0.004 eV (0.6% of their mean size), and by at most 0.03."], "outcome": "The top is a saddle that was converged on DFT's forces, with a negative curvature along its mode. DFT relaxations from its two sides gave the structures before and after it. Those could stop at 0.05 eV/Å, so either may be a shelf and no true minimum.", "top_above_the_reactants_eV": {"rev-vdW-DF2": 0.62, "r²SCAN+rVV10": 0.75, "optB88-vdW": 0.6, "RPBE": 0.75, "range": "0.15 eV, 22% of their mean size (0.15 eV without RPBE)"}, "reaction_energy_eV": {"rev-vdW-DF2": 0.31, "r²SCAN+rVV10": 0.28, "optB88-vdW": 0.3, "RPBE": 0.2, "range": "0.11 eV, 40% of their mean size (0.03 eV without RPBE)", "signs": "agree"}, "rates": {"about": "By transition-state theory, at kT/h over the highest in free energy of the top and the two sides, with no tunnelling, diffusion or count of equivalent paths. Where two fragments meet, a constant is per site, and is to be multiplied by both coverages. The adsorbate's atoms vibrate harmonically on a rigid slab, with imaginary modes and those under 50 cm⁻¹ raised to that, which understates the entropy of what is loosely bound.", "°C": [200, 300, 400], "forward": {"rev-vdW-DF2_zero_point_change_to_the_top_eV": -0.02, "rev-vdW-DF2_prefactor_over_the_top_at_300_°C_per_s": "1.6e+12", "log10_rate_constant_per_s": {"rev-vdW-DF2": [5.7, 6.9, 7.7], "r²SCAN+rVV10": [4.4, 5.8, 6.7], "optB88-vdW": [6.0, 7.1, 7.9], "RPBE": [4.4, 5.7, 6.7], "range": [1.6, 1.4, 1.2], "range_without_RPBE": [1.6, 1.3, 1.2]}}, "backward": {"rev-vdW-DF2_zero_point_change_to_the_top_eV": -0.01, "rev-vdW-DF2_prefactor_over_the_top_at_300_°C_per_s": "1.2e+12", "log10_rate_constant_per_s": {"rev-vdW-DF2": [8.9, 9.5, 9.9], "r²SCAN+rVV10": [7.2, 8.1, 8.7], "optB88-vdW": [9.1, 9.6, 10.0], "RPBE": [6.3, 7.3, 8.0], "range": [2.8, 2.3, 2.0], "range_without_RPBE": [1.9, 1.5, 1.3]}}}, "in_rev-vdW-DF2": {"apart": {"Pt(CO)2*": "Pt to 2 Pt and 2 Si", "Pt(CO)*": "Pt to 2 Pt and 2 Si", "CO*": "C to 1 Si"}, "along_the_path": {"before": {"eV_against_the_top_on_the_structures_mesh": -0.11, "parting_Pt1–C4_Å": 2.19, "bonded": "Pt to 1 Pt and 2 Si; C to 1 Pt"}, "top": {"eV_against_the_top_on_the_structures_mesh": 0.0, "parting_Pt1–C4_Å": 2.75, "bonded": "Pt to 1 Pt and 2 Si; C to 1 Pt"}, "after": {"eV_against_the_top_on_the_structures_mesh": -0.14, "parting_Pt1–C4_Å": 3.54, "bonded": "Pt to 2 Pt and 2 Si; C to 1 Pt"}}, "at_the_top": {"bonds_to_the_slab_Å": {"Pt1–Si(s)": [2.36, 2.39], "Pt1–Pt(s)": [2.67], "C4–Pt(s)": [2.09]}, "own_bonds_Å": {"Pt1–C2": 1.88, "C2–O3": 1.15, "C4–O5": 1.16}, "bader_charge_e": -0.58, "bader_charges_e": {"Pt1": -0.39, "C2": 1.01, "O3": -1.08, "C4": 0.98, "O5": -1.09}, "work_function_eV": {"clean": 5.07, "with_it": 5.14}, "d_band_centre_of_the_bonded_atoms_when_clean_eV": -3.4, "largest_move_of_a_slab_atom_Å": 0.28, "wavenumbers_cm-1": "92i 44 45 56 88 111 126 217 263 347 402 418 478 1930 2036", "structure_Å": "Pt1 0.00 0.00 1.27; C2 -0.33 0.10 3.12; O3 -0.56 0.14 4.25; C4 1.94 -1.95 1.25; O5 2.07 -2.28 2.35; Pt(s) 0.60 -0.13 -1.33; Si(s) -0.12 2.01 -0.02; Si(s) -1.35 -1.43 -0.03; Pt(s) 2.68 -2.17 -0.69"}}, "run_times": ["a search for a fragment's poses with the learned potential PET-MAD (101 atoms): 743 s on 16 vCPUs (AMD EPYC).", "a search for a step's saddles with the learned potential PET-MAD (101 atoms): 3,507 s on 16 vCPUs (Intel Xeon).", "rev-vdW-DF2 search for a saddle and its ends in our DFT code, with the learned potential PET-MAD choosing the steps, 2 runs (101 atoms): 490 to 939 s each on 16 vCPUs (AMD EPYC).", "rev-vdW-DF2 relaxation of a slab in our DFT code (96 atoms): 43 s on 16 vCPUs (AMD EPYC).", "rev-vdW-DF2 single point on a slab in our DFT code, with a search for lower electronic states, 3 runs (96 to 101 atoms): 25 to 362 s each on 16 vCPUs (AMD EPYC).", "r²SCAN+rVV10 single point on a slab in our DFT code, with a search for lower electronic states, 2 runs (96 to 101 atoms): 137 to 254 s each on 16 vCPUs (AMD EPYC).", "optB88-vdW single point on a slab in our DFT code, with a search for lower electronic states, 2 runs (96 to 101 atoms): 42 to 72 s each on 16 vCPUs (AMD EPYC, Intel Xeon).", "RPBE single point on a slab in our DFT code, with a search for lower electronic states, 2 runs (96 to 101 atoms): 25 to 37 s each on 16 vCPUs (AMD EPYC).", "searches for saddles and their ends with a learned potential, and not DFT (101 atoms): 13 s on one shared H100.", "rev-vdW-DF2 force constants of an adsorbate by finite differences in our DFT code (101 atoms): 630 s on 16 vCPUs (AMD EPYC)."]}